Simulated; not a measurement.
{"formula": "NiCrO4·H2O", "space_group": "C2/c", "property": "electric field gradients and quadrupole couplings", "method": {"name": "r²SCAN+U (U = 2.4 eV on Ni and 1 eV on Cr)", "program": "our DFT code", "known_error": "In our tests on 74 crystals, none a known magnet or with a U, 83 quadrupole couplings lay typically 10% from the measured ones, but small ones can be far off, and in four salts with nearly degenerate d orbitals Fe's Mössbauer splittings were mostly 1.6 to 3 times too large."}, "notes": ["The gradients are for atoms at rest. Vzz is the tensor's principal value of largest size. A coupling is the size of eQVzz/h, for the isotope's tabulated quadrupole moment Q (Stone, IAEA, INDC(NDS)-0833, 2021). A site's number counts its element's sites in the structure's order.", "The gradient at Ni is less sure than the known error says. In our repeats of gradients over 0.3 × 10²¹ V/m² that passed our other checks, our DFT code's and VASP's sizes differed by over a quarter at 17 of 48 sites of Ni and 12 of 44 of Ir, against 4% of all others.", "The gradients are those of the magnetic state, whose order, uneven filling of the orbitals or slight distortion can give a site a gradient or an asymmetry that the structure's symmetry forbids. Where it makes a site's atoms differ, the largest is given. An NQR line leaves out the hyperfine field of that order, which would split it.", "Our tests had no ²H. Where water or a CH₃, NH₃ or NH₄ group turns, a measured coupling is an average, and can be far smaller.", "The remaining notes are on the crystal's structure and ground state.", "In our tests on oxides of divalent Mn or Ni, the gap in r²SCAN with a U was mostly too narrow, by up to 1.8 eV.", "r²SCAN+U can choose the wrong magnetic order, or give one to a crystal that really has none."], "caution": "Some of these results are doubtful; see the notes after them.", "values": {"sites": {"Ni": {"Vzz_1e21_V_per_m2": 4.45, "asymmetry": 0.2, "isotope": "61Ni", "quadrupole_coupling_size_MHz": 17.4, "highest_NQR_line_MHz": 8.77}, "Cr": {"Vzz_1e21_V_per_m2": -1.76, "asymmetry": 0.51, "isotope": "53Cr", "quadrupole_coupling_size_MHz": 6.38, "highest_NQR_line_MHz": 3.33}, "O1": {"Vzz_1e21_V_per_m2": 9.6, "asymmetry": 0.99, "isotope": "17O", "quadrupole_coupling_size_MHz": 5.94, "highest_NQR_line_MHz": 1.57}, "O2": {"Vzz_1e21_V_per_m2": -4.17, "asymmetry": 0.97, "isotope": "17O", "quadrupole_coupling_size_MHz": 2.58, "highest_NQR_line_MHz": 0.686}, "O3": {"Vzz_1e21_V_per_m2": 4.87, "asymmetry": 0.45, "Vzz_axis": "at 19° to its shortest bond (to Cr)", "isotope": "17O", "quadrupole_coupling_size_MHz": 3.02, "highest_NQR_line_MHz": 0.872}, "H": {"Vzz_1e21_V_per_m2": 3.1, "asymmetry": 0.08, "isotope": "2H", "quadrupole_coupling_size_MHz": 0.214, "highest_NQR_line_MHz": 0.165}}}, "structure": {"cell": {"a": 6.882, "b": 8.118, "c": 7.603, "beta": 116.98}, "sites": [["Ni", "4a", 0, 0, 0], ["Cr", "4e", 0, 0.3297, 0.25], ["O", "4e", 0, 0.8765, 0.25], ["O", "8f", 0.1154, 0.2132, 0.1453], ["O", "8f", 0.1898, 0.4435, 0.4163], ["H", "8f", 0.1292, 0.1966, 0.8007]], "relaxed_in": "r²SCAN+U (U = 2.4 eV on Ni and 1 eV on Cr)", "starting_structure": "a calculated one from the Open Quantum Materials Database"}, "ground_state": {"method": "r²SCAN+U", "program": "our DFT code", "energy_above_hull_meV_per_atom": 0, "magnetic_order": "antiferromagnetic"}, "notes_on_the_results": {"notes": ["By Löwdin's projections, O1's p orbital along the axis of Vzz holds 1.48 electrons, and the two across it 1.79 each on average; O2's p orbital along the axis of Vzz holds 1.68 electrons, and the two across it 1.58 each on average; O3's p orbital along the axis of Vzz holds 1.52 electrons, and the two across it 1.64 each on average. These counts move charge from anions to cations, so they compare only between sites with like neighbours, and to about 0.03 electron. In our tests such counts followed large changes of a gradient, but not always those of about 10%.", "Where the asymmetry is near 1, Vzz's sign and axis say little."]}, "run_times": {"this_property": ["Our DFT code, r²SCAN+U single point with electric field gradients (18 atoms, 243 k-points, spin-polarised): 65 s on 16 vCPUs (Intel Xeon).", "Our DFT code, r²SCAN+U single point (18 atoms, 243 k-points, spin-polarised): 86 s on 16 vCPUs (Intel Xeon).", "Together these used 40 vCPU-minutes."]}}